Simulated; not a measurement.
{"formula": "Sr3Fe2VO9", "space_group": "P-3m1", "property": "band gap", "method": {"name": "HSE06, without phonons or spin–orbit coupling", "program": "dft", "known_error": "In our tests HSE06 left no gap in two magnets that are measured to have one of about 1 eV or more."}, "notes": ["The calculation keeps the crystal's symmetry, so it could miss a gap that needs orbitals or charges to order, or atoms to pair.", "The remaining notes are on the crystal's structure and ground state.", "r²SCAN+U can choose the wrong magnetic order, or give one to a crystal that really has none."], "caution": "The crystal's structure or ground state is in some doubt; see the notes after the results.", "values": {"band_gap_eV": 0.0, "sizes_of_the_largest_moments_within_atomic_spheres_μB": {"Fe": 3.74}}, "structure": {"cell": {"a": 5.469, "c": 6.717}, "sites": [["Sr", "1a", 0, 0, 0], ["Sr", "2d", "1/3", "2/3", 0.3312], ["Fe", "2d", "1/3", "2/3", 0.8363], ["V", "1b", 0, 0, 0.5], ["O", "3e", 0.5, 0, 0], ["O", "6i", 0.1624, 0.8376, 0.6606]], "relaxed_in": "r²SCAN+U (U = 2.5 eV on Fe and 1 eV on V)", "starting_structure": "a calculated one from the Alexandria database"}, "ground_state": {"method": "r²SCAN+U", "program": "dft", "energy_above_hull_meV_per_atom": 53, "band_gap_eV": 0.0, "magnetic_order": "antiferromagnetic"}, "notes_on_the_results": {"notes": ["The remaining notes are on the crystal's structure and ground state.", "In its magnetic order, a distortion strains the crystal by up to 0.8% and shifts atoms by up to 0.06 Å, which is averaged out in the structure that is given.", "The crystal comes out as a metal with its U, which suits insulators: a U favours moments, and an order of charges or orbitals that would open a gap can be missed."]}, "run_times": {"this_property": ["HSE06 single point with band energies, 2 runs (60 atoms, 12 k-points, bands at 6 k-points, spin-polarised): 20 to 23 min each on 32 vCPUs (AMD EPYC).", "PBEsol+U single point, 2 runs (60 atoms, 5 k-points, spin-polarised): 23 to 32 s each on 4 vCPUs (AMD EPYC).", "PBEsol+U search for the lowest filling of the orbitals (60 atoms, 5 k-points, spin-polarised, light settings): 27 s on 4 vCPUs (AMD EPYC).", "Together these used 23 vCPU-hours."]}}